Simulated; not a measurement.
{"material": "amorphous SiO₂/largely crystalline HfO₂ with an oxide layer of 75% Sr and 25% Ba", "family": "dipole layers between amorphous silica and largely crystalline hafnia", "design": {"dopant": "Ba", "codopant": "Sr", "share": 75}, "added_cations_1e14_per_cm2": {"Ba": 1.81, "Sr": 5.44}, "method": "Learned potentials made this structure. NEP89 quenched the two films, and PET-MAD relaxed them, and then, with every mass set to 25 u, melted the middle of the stack at 5000 K, held it at 3200 K for 4.5 ps, cooled it to 1400 K in 9 ps and then to 100 K, and relaxed it. r²SCAN at 500 eV (PAW, Γ point, dipole correction) then relaxed it for up to 12 steps, towards 0.12 eV/Å. Atoms tagged 0 stayed where the potentials put them, and those tagged 2 moved as one body. The undoped stacks' and crystalline oxides' values were calculated beforehand in the DFT code, with the same PAW files. A threshold shift is the vacuum step of a blank, which is the same stack with a layer of HfO₂, less this stack's.", "check_against_measurements": "This method missed its check: for six elements, differences between mean shifts were 0.32 V off, where 0.25 was allowed and predicting no change gives 0.44. That supports a large change's direction, and not its size. The other quantities are unchecked. No measured shift was compared for Ba. Measured with Sr alone, in other stacks: the most negative of five caps of unknown dose (Kirsch et al., Applied Physics Letters, 2008), whose shifts were 0.25 to 0.6 V in size (Sivasubramani et al., VLSI Symposium 2007).", "limits": "There is no silicon channel, gate metal or fixed charge, and the layer was put at the interface by hand. The potentials have no explicit long-range electrostatics. PET-MAD's energies favour large dipoles more than r²SCAN's do, so it probably exaggerates differences between layers. The slab's free faces can set its gap. The melt's height is fixed by an assumed volume for each oxide, which the added thickness mostly repeats.", "note": "This is one small glass. Its step scatters from glass to glass by 0.6 to 1.2 V, depending on the layer, so only the mean of many is a prediction. A state's shares are as the DFT code divides it among the atoms, and another division would give other shares.", "zero_of_the_shifts": "The blank only adds HfO₂ to HfO₂, which should shift nothing, yet its vacuum step lies 0.26 ± 0.05 V from that of the stack with no layer, for an unknown cause. So the zero of these shifts is unsure by about that much, and those from the blank were mostly more negative than the measured ones.", "threshold_shift_of_all_cells_V": {"mean": -1.08, "standard_error": 0.088, "cells": 127, "mean_from_the_stack_with_no_layer": -0.823}, "r2SCAN": {"vacuum_step_hafnia_less_silica_eV": -0.179, "slab_gap_eV": 2.788, "highest_filled_state_shares": {"O": 0.94, "Si": 0.01, "Hf": 0.02, "Sr": 0.02, "Ba": 0.01}, "lowest_empty_state_shares": {"O": 0.56, "Si": 0.42, "Hf": 0.0, "Sr": 0.02, "Ba": 0.0}, "threshold_shift_V": -1.502, "largest_force_left_eV_per_angstrom": 0.115, "dopants": {"Ba": {"effective_coordination_number": 7.28, "oxygen_bond_angstrom": 2.798, "share_of_its_oxygens_on_Si": 0.53, "share_of_its_oxygens_on_Hf": 0.65}, "Sr": {"effective_coordination_number": 5.53, "oxygen_bond_angstrom": 2.53, "share_of_its_oxygens_on_Si": 0.56, "share_of_its_oxygens_on_Hf": 0.59}}, "Si_O_Si_bridges": 41, "oxygens_on_one_Si": 14, "O_O_bonds": 0}, "structure_from_the_learned_potentials": {"cell_angstrom": [10.5, 10.5, 29.0], "elements": "O O Si O O Si O Si Si O O O Si O O O O O O O O O O Si O O O O O Si Si O Si Si O O O O Si O O O O Si Si O Si Si Si O O Si Si O Si O O O Si O O O Si O Si O O Si O O O Si O O Hf O O O Hf O Hf O O O O O O Hf O O Hf O O O O O Hf O Hf O Hf O Hf O Hf Hf O Hf Hf Hf O Hf O O Hf O O Hf O Hf O Hf O O O O O O O O Hf Hf O Hf O O O O Hf O Hf O O O O Sr Sr O O Sr O Sr Sr Ba O O Sr Ba O O", "tags": "1011100100000111101111000110011001011110001000101000001011010010000110101212212112111221121111211222112222122221212121221122122111121112222112121111111111111111", "positions_angstrom": [[7.975, 2.064, 14.528], [4.267, 9.809, 8.632], [2.757, 3.491, 15.319], [3.792, 2.695, 12.011], [0.331, 4.42, 11.307], [1.011, 0.326, 6.584], [6.202, 9.382, 6.711], [9.896, 8.818, 14.326], [4.406, 6.244, 7.053], [1.91, 1.123, 5.483], [3.037, 5.492, 7.444], [6.726, 3.792, 5.024], [10.164, 8.204, 6.472], [1.154, 6.447, 9.792], [8.367, 9.479, 14.623], [3.077, 1.936, 15.197], [6.864, 1.346, 10.885], [7.624, 4.59, 7.442], [2.605, 0.11, 10.557], [6.086, 8.634, 14.549], [3.305, 4.391, 14.004], [4.134, 10.034, 13.505], [8.337, 10.475, 7.702], [10.288, 6.881, 9.013], [7.386, 8.302, 8.75], [1.875, 3.978, 9.187], [7.592, 9.133, 11.297], [5.408, 3.419, 7.305], [9.9, 5.67, 8.007], [4.522, 8.527, 13.964], [7.618, 7.833, 14.37], [10.489, 1.35, 7.29], [3.357, 1.663, 6.01], [1.562, 4.99, 10.446], [8.288, 2.269, 6.37], [9.309, 4.414, 13.642], [6.603, 6.766, 10.797], [2.83, 5.148, 11.423], [7.723, 7.887, 10.32], [9.252, 4.658, 5.52], [2.946, 2.609, 7.291], [0.332, 9.541, 5.858], [5.231, 5.021, 12.357], [2.288, 4.052, 7.619], [7.985, 3.82, 6.051], [8.599, 2.178, 9.006], [7.595, 2.59, 10.251], [4.647, 9.438, 7.09], [2.813, 10.316, 9.082], [0.233, 6.815, 5.837], [1.908, 10.267, 7.809], [6.268, 4.406, 8.295], [8.918, 1.454, 7.608], [4.84, 5.424, 5.687], [3.774, 4.216, 12.414], [10.433, 8.205, 8.086], [3.459, 7.882, 14.973], [6.56, 3.751, 9.716], [7.622, 9.087, 7.365], [9.177, 7.152, 10.151], [4.16, 0.255, 6.237], [5.475, 5.844, 8.262], [9.821, 3.669, 12.326], [4.175, 7.852, 6.843], [10.364, 5.351, 6.475], [8.543, 8.26, 6.312], [1.026, 4.237, 6.618], [5.859, 6.516, 12.219], [6.911, 6.578, 13.457], [4.233, 2.712, 5.093], [8.569, 3.171, 11.408], [5.255, 3.833, 5.709], [8.259, 6.95, 18.837], [6.686, 0.738, 23.916], [6.837, 2.37, 19.563], [6.69, 4.237, 23.926], [1.435, 0.736, 23.917], [7.43, 1.866, 17.635], [2.731, 9.478, 23.548], [3.458, 9.458, 19.825], [6.657, 5.979, 19.719], [9.457, 2.485, 22.157], [5.574, 0.809, 20.288], [10.288, 2.61, 18.402], [4.96, 2.507, 18.354], [9.128, 7.737, 23.969], [6.735, 5.984, 21.964], [9.474, 4.431, 18.246], [5.443, 4.317, 20.237], [6.731, 9.487, 21.959], [1.372, 5.918, 19.786], [8.324, 1.092, 19.834], [0.525, 7.707, 20.323], [5.607, 7.703, 20.197], [6.736, 2.494, 21.962], [0.316, 5.935, 18.036], [9.782, 2.814, 15.046], [1.483, 5.982, 21.964], [2.733, 2.481, 23.55], [6.687, 7.738, 23.918], [4.234, 0.637, 18.837], [7.828, 4.235, 19.351], [7.983, 9.484, 23.543], [4.203, 9.48, 22.157], [0.069, 0.735, 22.443], [7.984, 2.483, 23.547], [1.168, 3.824, 15.431], [7.984, 5.984, 23.55], [2.732, 5.979, 23.552], [0.068, 7.734, 22.444], [3.877, 7.731, 23.975], [4.171, 4.415, 18.485], [3.881, 4.23, 23.976], [8.961, 4.13, 16.409], [5.318, 7.732, 22.447], [7.946, 9.634, 17.464], [4.206, 5.982, 22.164], [9.163, 0.843, 17.912], [1.435, 7.731, 23.92], [0.072, 4.235, 22.447], [2.281, 1.054, 18.701], [1.38, 9.441, 19.646], [9.128, 0.732, 23.968], [9.455, 9.486, 22.151], [2.501, 3.899, 19.441], [3.876, 0.726, 23.97], [1.486, 2.491, 21.963], [0.019, 8.248, 15.758], [0.134, 4.317, 20.289], [0.423, 0.638, 20.392], [4.158, 7.998, 18.596], [5.322, 4.234, 22.451], [3.228, 6.249, 19.22], [1.189, 2.434, 19.814], [2.245, 8.323, 17.987], [4.208, 2.484, 22.163], [1.482, 9.482, 21.961], [9.131, 4.232, 23.97], [5.317, 0.732, 22.445], [9.158, 7.574, 13.577], [9.044, 8.015, 17.271], [1.439, 4.234, 23.925], [4.802, 9.739, 17.564], [9.456, 5.984, 22.16], [7.883, 7.162, 15.866], [7.807, 9.282, 19.991], [5.31, 10.186, 11.32], [0.38, 9.841, 13.614], [4.763, 7.709, 12.495], [2.266, 1.096, 12.876], [10.136, 1.153, 16.169], [8.672, 0.575, 12.556], [1.75, 6.35, 15.8], [6.842, 4.428, 14.902], [5.462, 6.048, 18.1], [10.262, 9.532, 18.354], [6.547, 0.329, 15.768], [1.996, 10.165, 16.018], [0.012, 2.31, 12.986], [3.471, 4.332, 16.574]]}, "structure_after_r2SCAN": {"cell_angstrom": [10.5, 10.5, 29.0], "elements": "O O Si O O Si O Si Si O O O Si O O O O O O O O O O Si O O O O O Si Si O Si Si O O O O Si O O O O Si Si O Si Si Si O O Si Si O Si O O O Si O O O Si O Si O O Si O O O Si O O Hf O O O Hf O Hf O O O O O O Hf O O Hf O O O O O Hf O Hf O Hf O Hf O Hf Hf O Hf Hf Hf O Hf O O Hf O O Hf O Hf O Hf O O O O O O O O Hf Hf O Hf O O O O Hf O Hf O O O O Sr Sr O O Sr O Sr Sr Ba O O Sr Ba O O", "tags": "1011100100000111101111000110011001011110001000101000001011010010000110101212212112111221121111211222112222122221212121221122122111121112222112121111111111111111", "positions_angstrom": [[8.157, 2.101, 14.409], [4.267, 9.809, 8.632], [2.935, 3.418, 15.077], [3.954, 2.63, 11.744], [0.538, 4.57, 11.39], [1.011, 0.326, 6.584], [6.202, 9.382, 6.711], [10.14, 8.746, 14.035], [4.406, 6.244, 7.053], [1.91, 1.123, 5.483], [3.037, 5.492, 7.444], [6.726, 3.792, 5.024], [10.164, 8.204, 6.472], [1.206, 6.485, 9.724], [8.698, 9.463, 14.522], [3.244, 1.87, 14.914], [7.051, 1.476, 11.045], [7.624, 4.59, 7.442], [2.59, 0.0, 10.564], [6.372, 8.839, 14.143], [3.344, 4.308, 13.718], [4.097, 9.922, 13.441], [8.337, 10.475, 7.702], [10.288, 6.881, 9.013], [7.386, 8.302, 8.75], [1.844, 3.972, 9.165], [7.586, 9.167, 11.258], [5.408, 3.419, 7.305], [9.9, 5.67, 8.007], [4.743, 8.504, 13.872], [7.807, 7.886, 14.106], [10.489, 1.35, 7.29], [3.357, 1.663, 6.01], [1.678, 5.055, 10.387], [8.288, 2.269, 6.37], [9.464, 4.493, 13.627], [6.652, 6.748, 10.724], [3.07, 5.152, 11.184], [7.738, 7.905, 10.309], [9.252, 4.658, 5.52], [2.946, 2.609, 7.291], [0.332, 9.541, 5.858], [5.392, 4.937, 12.256], [2.288, 4.052, 7.619], [7.985, 3.82, 6.051], [8.599, 2.178, 9.006], [7.69, 2.699, 10.282], [4.647, 9.438, 7.09], [2.798, 10.238, 9.091], [0.233, 6.815, 5.837], [1.908, 10.267, 7.809], [6.268, 4.406, 8.295], [8.918, 1.454, 7.608], [4.84, 5.424, 5.687], [3.937, 4.149, 12.187], [10.433, 8.205, 8.086], [4.006, 7.783, 15.105], [6.559, 3.745, 9.705], [7.622, 9.087, 7.365], [9.2, 7.175, 10.152], [4.16, 0.255, 6.237], [5.475, 5.844, 8.262], [9.939, 3.791, 12.282], [4.175, 7.852, 6.843], [10.364, 5.351, 6.475], [8.543, 8.26, 6.312], [1.026, 4.237, 6.618], [5.942, 6.459, 12.149], [7.017, 6.575, 13.352], [4.233, 2.712, 5.093], [8.713, 3.475, 11.254], [5.255, 3.833, 5.709], [8.744, 6.663, 18.433], [7.096, 0.662, 23.598], [7.253, 2.26, 19.335], [7.099, 4.161, 23.607], [1.845, 0.66, 23.598], [7.899, 1.82, 17.448], [3.14, 9.402, 23.229], [3.849, 9.367, 19.487], [7.043, 5.801, 19.373], [9.866, 2.41, 21.838], [5.898, 0.765, 20.0], [10.634, 2.598, 18.172], [5.402, 2.388, 17.975], [9.538, 7.662, 23.65], [7.144, 5.908, 21.646], [9.837, 4.496, 18.124], [5.794, 4.214, 19.938], [7.141, 9.411, 21.64], [1.91, 5.824, 19.483], [8.672, 0.921, 19.65], [0.977, 7.616, 20.01], [6.02, 7.57, 19.729], [7.145, 2.418, 21.644], [0.838, 5.833, 17.799], [9.942, 2.851, 14.966], [1.893, 5.906, 21.646], [3.143, 2.405, 23.232], [7.097, 7.663, 23.599], [4.597, 0.61, 18.527], [8.28, 4.098, 19.315], [8.392, 9.408, 23.224], [4.613, 9.404, 21.838], [0.479, 0.659, 22.124], [8.393, 2.408, 23.228], [1.376, 3.776, 15.311], [8.393, 5.908, 23.231], [3.142, 5.903, 23.233], [0.478, 7.658, 22.125], [4.286, 7.656, 23.656], [4.594, 4.265, 18.126], [4.291, 4.154, 23.658], [9.206, 4.178, 16.331], [5.727, 7.656, 22.128], [8.278, 9.55, 17.313], [4.615, 5.906, 21.845], [9.608, 0.784, 17.77], [1.845, 7.655, 23.601], [0.482, 4.159, 22.128], [2.659, 1.021, 18.38], [1.755, 9.36, 19.334], [9.537, 0.656, 23.649], [9.864, 9.41, 21.832], [2.95, 3.851, 19.22], [4.285, 0.65, 23.651], [1.895, 2.415, 21.645], [0.306, 8.064, 15.397], [0.584, 4.288, 20.001], [0.79, 0.577, 20.036], [4.511, 8.032, 18.182], [5.732, 4.158, 22.132], [3.7, 6.172, 18.625], [1.587, 2.392, 19.506], [2.583, 8.312, 17.665], [4.618, 2.408, 21.844], [1.891, 9.406, 21.642], [9.541, 4.157, 23.652], [5.727, 0.656, 22.126], [9.26, 7.634, 13.216], [9.345, 7.96, 16.924], [1.848, 4.158, 23.606], [5.159, 9.759, 17.217], [9.865, 5.908, 21.842], [8.043, 7.204, 15.602], [8.279, 9.073, 19.731], [5.376, 10.402, 11.371], [0.602, 9.789, 13.328], [4.804, 7.598, 12.454], [2.288, 1.144, 12.721], [10.408, 1.112, 15.941], [8.84, 0.584, 12.513], [2.141, 6.292, 15.712], [7.001, 4.587, 15.025], [6.094, 5.575, 17.643], [10.646, 9.424, 18.023], [6.943, 0.371, 15.677], [2.248, 10.115, 15.751], [0.087, 2.369, 12.843], [3.798, 4.207, 16.253]]}, "run_times": ["melt and quench of 2 cells with the learned potential PET-MAD, 64 runs (160 atoms): 2,636 to 7,212 s each on 4 vCPUs (AMD EPYC, Intel Xeon).", "r²SCAN relaxation, 127 runs (160 atoms): 93 to 1,221 s each on 16 vCPUs (AMD EPYC, Intel Xeon).", "HSE06 single point, 4 runs (160 atoms): 686 to 1,504 s each on 16 vCPUs (AMD EPYC, Intel Xeon)."]}